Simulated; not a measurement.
{"formula": "Li2ScIO6", "space_group": "R3", "property": "point defect", "of": {"defect": "interstitial O"}, "method": {"name": "r²SCAN supercell at one k-point, searched from several starting structures in PBEsol, relaxed in VASP, given its energies by single points in our DFT code, corrected for its size, and set against HSE06's band edges", "program": "VASP 6.6.1 for the supercells' structures, with our DFT code for their energies, our DFT code for the band edges and the permittivity, and pydefect 0.10.1 for the correction", "known_error": "This sort of defect wasn't checked systematically, but donors' levels deeper than 0.1 eV were 0.4 eV from measured ones on average, and anion vacancies' 0.6 eV; formation energies were 0.5 eV off for Schottky and Frenkel pairs, nearly all in halides, and a like calculation of neutral oxygen vacancies was 0.8 eV off. All those tests but the oxygen vacancies' had VASP's energies for the supercells, and not our DFT code's. The cells weren't relaxed again in our DFT code, which would usually change the energies only slightly. A capture's relaxation and emission peak are more sensitive to that."}, "notes": ["Charges from +2 to −2 were calculated, in a supercell of 80 atoms whose images lie 10.2 Å apart. There, at one mean-value k-point, away from Γ, VASP relaxed 18 defect structures with PBEsol, and then, with r²SCAN, the best at each charge that the defect held. A relaxation stops, often at its first step in the second functional, once it is predicted to gain under 4 meV more in the first or 8 meV in the second, and that gain is counted. One that runs out of steps may have up to 50 meV left. The size correction (after Kumagai and Oba) uses a static permittivity of 13.2 to 19.9 by axis.", "The remaining notes are on the crystal's structure and ground state.", "The gap in r²SCAN is typically 20 to 30% too narrow, by our tests."], "caution": "Some of these results are doubtful; see the notes after them.", "values": {"host_band_gap_eV": 4.67, "stable_charges": [2, 1, 0, -2], "transition_levels": [{"charges": "+2/+1", "above_valence_band_eV": 1.35, "below_conduction_band_eV": 3.32}, {"charges": "+1/0", "above_valence_band_eV": 1.55, "below_conduction_band_eV": 3.11}, {"charges": "0/-2", "above_valence_band_eV": 3.5, "below_conduction_band_eV": 1.16}], "formation_energy_with_fermi_level_at_valence_band_top_eV": {"+2": -0.47, "+1": 0.88, "0": 2.43, "-1": 6.24, "-2": 9.44}, "formation_energy_with_fermi_level_in_mid_gap_eV": 2.43, "growth_for_these_energies": {"chemical_potentials_from_elements_at_0_K_eV": {"O": -0.18}, "in_equilibrium_with": ["I₂ gas at 1000 K and 1 bar", "solid Sc₂O₃ from the Materials Project", "solid Li₅IO₆ (structure by analogy)"]}, "unpaired_electrons": {"+2": 0, "+1": 1, "0": 0, "-2": 0}, "capture_of_a_carrier": {"charge_before": 1, "captures": "electron", "zero_phonon_line_eV": 3.11, "relaxation_energy_eV": 1.22, "mean_phonon_energy_meV": 81, "huang_rhys_factor": 15.2, "classical_barrier_to_nonradiative_capture_eV": 0.73, "emission_peak_if_radiative_eV": 1.89, "emission_width_at_300_K_eV": 0.77}}, "structure": {"cell": {"a": 5.124, "c": 13.735}, "sites": [["Li", "3a", 0, 0, 0], ["Li", "3a", 0, 0, 0.4889], ["Sc", "3a", 0, 0, 0.2123], ["I", "3a", 0, 0, 0.706], ["O", "9b", 0.0116, 0.3794, 0.4465], ["O", "9b", 0.0502, 0.6836, 0.2892]], "relaxed_in": "r²SCAN", "starting_structure": "a calculated one from the Alexandria database"}, "ground_state": {"method": "r²SCAN", "program": "our DFT code", "energy_above_hull_meV_per_atom": 0, "magnetic_order": "none"}, "notes_on_the_results": {"notes": ["Aligned by the mean electrostatic potential, HSE06's valence-band top lies 0.84 eV below r²SCAN's, and its conduction-band bottom 0.44 eV above r²SCAN's, whose gap is 3.39 eV with the supercell's settings. These values leave out spin–orbit coupling, which hardly changes the ground state's gap. Unless it is said below, a deep level stays put while those edges move, so its depth changes by that edge's shift.", "The formation energies and levels are from single points in our DFT code with r²SCAN, at the same k-point, on the structures that VASP relaxed: the perfect cell's and the defect's at charges of +2, +1, 0, −1 and −2, and also as the trapped hole distorts it. The elements' energies are our DFT code's too, as the chemical potentials are. The structures, the spins, the orbitals that decide which states count and the relaxation that follows a capture are VASP's. So are r²SCAN's own gap and band edges above, and the energy by which the perfect crystal traps a carrier, which therefore compares only roughly with the energies here.", "The level (0/−2) takes more than one electron at once (negative U), and there the charge −1 lies 0.31 eV higher.", "At a charge of −2, it has 1 I at 1.97 Å, 2 Li at 1.98 to 2.03 Å, 1 Sc at 2.07 Å and 3 O at 2.25 to 2.31 Å. At a charge of 0, it has 1 O at 1.44 Å, and one O atom has moved 0.8 Å away from it. At a charge of +1, with one unpaired electron and 75% of the atoms' spin on two O, it has 1 O at 1.34 Å, and one O atom has moved 0.8 Å away from it. At a charge of +2, it has 2 O at 1.43 to 1.48 Å.", "By these energies the crystal can't form from I₂ and O₂ at 1000 K and 1 bar (−1.06 eV for I and −1.10 eV for O), so the growth that needs the least of those gases is taken, whether or not it is the best. From its element at 0 K, whatever else that would form, it costs 0.18 eV less.", "At a charge of +1 the defect can capture an electron from the conduction-band bottom, which frees 3.11 eV. The atoms then move, and give 1.22 eV to phonons, so the emission peaks at 1.89 eV. Of that relaxation, 0.41 eV is the correction for the cell's size, mostly for the ions' polarisation beyond it. The motion and its forces are only those within the cell. By the forces that set off that motion, the phonons' mean energy is 81 meV, and so the Huang–Rhys factor is 15. That makes the band 0.74 eV wide at half its height in the cold, and 0.77 eV at 300 K. The two states' parabolas cross 0.73 eV up, which is the classical barrier to capture without light. Any error in HSE06's gap passes into these energies. Stiff modes rule the phonons' mean energy, so the Huang–Rhys factor is a lower bound. The electron is taken from its band's edge, though by this method it first traps itself in this crystal, by 0.88 eV, which would lower the zero-phonon line by as much. In our tests in GaN, this method's emission peaks were 0.15 to 0.9 eV too low.", "With the Fermi level less than 0.23 eV above the valence-band top its energy is below zero, so it would form until it had pushed the Fermi level back.", "The charge +1 is stable by only 0.10 eV, which is within this method's error, so it may not be stable at all. Each charge's spin was chosen at a k-point that splits degenerate levels, and in PBEsol unless another came close there, so a higher one may be the true one. Only its likeliest places were calculated, so a lower one may have been missed. Only the nearest neighbours are listed, so longer bonds may be left out. HSE06 often makes so wide a gap too narrow, by a few tenths of an eV or, in the widest, by over 2 eV, so levels may lie further from one edge or both than is given, and one just inside the true gap may be missed. The edges' error also passes into the formation energies of charged states, and of those with a shallow or localised carrier."]}, "run_times": {"this_property": ["Our DFT code, r²SCAN single point (10 atoms, 98 k-points): 10 s on 4 vCPUs (Intel Xeon).", "Our DFT code, HSE06 single point with band energies (10 atoms, 4×4×4 k-mesh, bands at 1 k-point): 15 s on 16 vCPUs (Intel Xeon).", "Our DFT code, r²SCAN single point with band energies (10 atoms, 6×6×6 k-mesh, bands at 4 k-points): 16 s on 4 vCPUs (Intel Xeon).", "Our DFT code, r²SCAN DFPT Γ-point phonons, permittivity and Born charges with their ground state (10 atoms, 98 k-points, further k-points of its own for the field's response): 22 s on 16 vCPUs (Intel Xeon).", "pydefect, finite-size charge corrections, 28 runs: 1 to 5 s each on 4 vCPUs, summing to 62 s.", "Our DFT code, r²SCAN single point, 7 runs (1 k-point): from 32 s (81 atoms) to 93 s (81 atoms, charged cell) on 4 vCPUs (Intel Xeon), summing to 7.2 min.", "Our DFT code, r²SCAN single point with band energies (10 atoms, 6×6×6 k-mesh, bands at 18 k-points): 22 s on 4 vCPUs (Intel Xeon).", "Its runs, timed or not, include those on the perfect crystal, and any on an element, but not those behind its hull of competing phases."]}}